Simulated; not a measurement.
{"formula": "WRuIr2", "space_group": "Ama2", "property": "Bader charges", "method": {"name": "r²SCAN, with Bader's analysis of the density", "program": "our DFT code", "known_error": "In our tests on over 100 crystals, our DFT code's and VASP's mean charges of an element differed by 0.01 e in the median, and by about 0.3 e at most, in perchlorates, where our DFT code's match a calculation with all the electrons."}, "notes": ["Sites are numbered by element in the order of the structure's list, and are given only where an element's atoms differ by 0.05 e or more.", "A Bader charge is not an oxidation state: in a salt it's usually smaller, and in an alloy it also counts how the atoms share the space.", "Our own script averages the atoms' charges, and gives any maximum of the density on a bond between two like atoms of a non-metal or metalloid to those atoms.", "Electrons between the atoms, as in an electride, count as an atom's unless the density has a maximum there.", "The values leave out spin–orbit coupling."], "values": {"mean_charges_e": {"W": 1.22, "Ru": -0.1, "Ir": -0.56}, "charges_of_unlike_sites_e": {"Ir1": -0.61, "Ir2": -0.52}, "mean_basin_volumes_Å3": {"W": 12.3, "Ru": 13.6, "Ir": 15.6}}, "structure": {"cell": {"a": 4.373, "b": 9.494, "c": 5.502}, "sites": [["W", "4b", 0.25, 0.1652, 0], ["Ru", "4b", 0.25, 0.4176, 0.2528], ["Ir", "4b", 0.25, 0.1664, 0.5031], ["Ir", "4b", 0.25, 0.4172, 0.7539]], "relaxed_in": "r²SCAN", "starting_structure": "a calculated one from the Open Quantum Materials Database"}, "ground_state": {"method": "r²SCAN", "program": "our DFT code", "energy_above_hull_meV_per_atom": 16, "magnetic_order": "none"}, "notes_on_the_results": {"notes": ["The remaining notes are on the crystal's structure and ground state.", "The crystal lies 16 meV per atom above another structure of this formula, one built by analogy with a form of WOsIr₂, in space group Cmcm."]}, "run_times": {"this_property": ["Our DFT code, r²SCAN single point with Bader charges (8 atoms, 768 k-points): 52 s on 4 vCPUs (Intel Xeon)."]}}